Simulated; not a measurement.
{"what": "The passage of one Li atom through graphene with a divacancy whose 4 rim atoms are replaced by O.", "series": ["Metals through graphene with a divacancy whose 4 rim atoms are replaced by O (the metal changes)", "Li through openings in graphene (the opening changes)"], "method": "Plane-wave PAW DFT in our DFT code, with a smooth cutoff about 540 eV, Gaussian smearing of 0.05 eV, a dipole correction and a search for lower electronic states at each minimum and top. Structures, and every value that names no other method, are from r²SCAN+rVV10 on a shifted 2×2 k-mesh, at its own lattice constant. The values of HSE06+rVV10, rev-vdW-DF2, RPBE are single points at those structures, and not their own minima or saddles. HSE06's rVV10 has our DFT code's own fitted damping. RPBE has no dispersion. Each value under energies includes the change that r²SCAN+rVV10 gave on a shifted 4×4 k-mesh. The periodic cell is neutral, with one guest, and the sheet free-standing, with no substrate, metal film or field. Energies are static, with no zero-point or thermal terms, and with collinear spin and no spin–orbit coupling.", "search": "The learned potential PET-MAD-S 1.6 proposed the structures: it dropped the atom on up to ten spots of each face (or of one, where they're alike) and put it at 16 random places in the sheet, all within 2.5 Å of the defect's middle. The minima and tops given here were then relaxed in r²SCAN+rVV10, with every atom free and the cell fixed, the tops by a climbing elastic band. The atom was also dropped into the widest channel in r²SCAN+rVV10 itself. The path is the lowest over all those hops, which may be joined through copies by symmetry. Hops that looked far lower than the highest weren't climbed. No path was tried on which the atom stays behind in place of one of the sheet's, so a lower route may exist.", "lab_check": "The barriers are unchecked, as we found no measured one for a metal's passage through a known opening. Against related measurements, mostly on supported sheets or bulk crystals, r²SCAN+rVV10 missed two of our marks. Taking a top under the free atom's energy plus 0.3 eV as passable, it gave 4 of 5 reported outcomes (3 of them inferred with DFT's help), but not the only one that was blocked, Au at bilayer silica. For K on graphene it gave a binding 46% (0.46 eV) stronger, and a height just over 7% lower, than those on graphite, against marks of 25% and 7%. It met our marks on 6 bond lengths in graphene's holes (1.2% off on average; 4 are EXAFS fits of N-doped carbon powders) and on adatoms' sites and magnetism (5 of 6 right, but not Co's site).", "known_errors": "The search can miss a lower path or minimum. A second one, with other random starts and twice the effort, moved 5 of 58 random cases' barriers by over 0.1 eV: one down by 0.4 eV (53%), and four up by 8 to 14%. Another learned potential led DFT to a barrier over 0.1 eV lower in 2 of 27 (by 4 to 5%), and to such a deeper minimum in 1 of 28 (by 7% of its binding). Cells about twice as large moved 10 barriers by 0.05 eV on average (1.5% of their mean, but 45% of the smallest), and their binding energies by up to 7%, though the cases that depend most on the k-mesh weren't among them. In 4 cases VASP, on the same structures, differed by up to 0.02 eV in the barrier (at most 8%) and up to 0.13 eV in the binding energy (29% of that one).", "definitions": "A minimum counts if the guest has pulled none of the sheet's atoms from its place and lies within 3.3 Å of the defect's axis, or else only where no other was found. A landing is the lowest such one that an atom dropped from that side relaxed into, which can lie within the sheet, or at which the proposed paths stopped at over 0.5 Å from the middle on that side, if the way from there has the same top. A barrier is the path's top over that landing, so it leaves out the energy to get away again afterwards. The binding energy is the free atom's and the empty sheet's, less that of the deepest minimum that counts, which needn't lie on the path. A height is over the sheet's middle plane, as that lies about the atom. The solid metal is bcc Li.", "empty_sheet": {"cell": "C66O4", "unstrained_lattice_constant_A": 2.455, "faces_are_alike": true, "widest_straight_channel_radius_to_the_nuclei_A": 1.9, "buckling_A": 0.01, "cell_moment_muB": {"r²SCAN+rVV10": 0.0, "HSE06+rVV10": 0.0, "rev-vdW-DF2": 0.0, "RPBE": 0.0}, "work_function_of_the_upper_face_eV": 3.96, "about": "This is the lowest form that was found from starts near the plain cut. One whose atoms have hopped to other sites could be lower.", "largest_move_as_the_opening_relaxed_A": 0.1}, "free_atom_moment_muB": {"r²SCAN+rVV10": 1.0, "HSE06+rVV10": 1.0, "rev-vdW-DF2": 1.0, "RPBE": 1.0}, "outcome": "From above the atom relaxes as far as it does from below, so no barrier was found on the way in. What holds it back is the depth of its minimum. In r²SCAN+rVV10 the opening holds the atom 1.4 eV more tightly than the perfect sheet does, so getting away costs more than passing.", "energies": {"barrier_from_above_eV": {"r²SCAN+rVV10": 0.0}, "binding_energy_eV": {"r²SCAN+rVV10": 2.82, "HSE06+rVV10": 2.79, "rev-vdW-DF2": 2.69, "RPBE": 2.25}, "deepest_minimum_over_the_solid_metal_eV": {"r²SCAN+rVV10": -1.2}, "deepest_minimum_over_an_adatom_on_the_perfect_sheet_eV": {"r²SCAN+rVV10": -1.44, "HSE06+rVV10": -1.47, "rev-vdW-DF2": -1.38, "RPBE": -1.22}}, "agreement": {"binding_energy": "The 4 functionals span 0.57 eV (20% of r²SCAN+rVV10's value), and agree on the sign."}, "landing_from_above": {"height_A": -0.01, "nearest_neighbours_A": {"O": [1.89, 1.89, 1.9, 1.9]}, "guest_hirshfeld_moment_muB": 0.0, "guest_bader_charge_e": 0.91, "largest_move_of_a_sheet_atom_A": 0.05, "cell_moment_muB": {"r²SCAN+rVV10": 0.0, "HSE06+rVV10": 0.0, "rev-vdW-DF2": 0.0, "RPBE": 0.0}, "about_the_moments": "On the finer k-mesh r²SCAN+rVV10 gives the cell 0.42 μB, so these moments, and the splitting of any levels, come partly from the coarser one.", "work_function_of_the_upper_face_eV": 3.59}, "structures": {"about": "Cartesian positions in Å, from r²SCAN+rVV10, of the guest and of 24 of the sheet's atoms about its way.", "cell": [[14.728, 0.0, 0.0], [-7.364, 12.755, 0.0], [0.0, 0.0, 14.0]], "empty": ["C -1.78 2.49 0.00", "O -0.58 1.81 0.00", "C -1.82 3.88 0.00", "C 1.82 -3.88 0.00", "O 0.58 -1.81 0.00", "C 1.78 -2.49 0.00", "O 1.86 0.41 0.00", "C 3.04 -0.30 0.00", "C 0.63 2.48 0.00", "C 1.84 1.78 0.00", "C 0.63 3.90 0.00", "C 2.98 -1.72 0.00", "C 4.27 0.37 0.00", "C 3.06 2.49 0.00", "C 4.30 1.79 0.00", "C -4.27 -0.37 0.00", "C -3.06 -2.49 0.00", "C -3.04 0.30 0.00", "O -1.86 -0.41 0.00", "C -2.98 1.72 0.00", "C -0.63 -3.90 0.00", "C 0.59 -4.62 0.00", "C -1.84 -1.78 0.00", "C -0.63 -2.48 0.00"], "landing_from_above": ["Li 0.00 0.00 -0.01", "C -1.79 2.50 0.01", "O -0.54 1.81 0.01", "C -1.81 3.89 0.01", "C 1.81 -3.89 -0.01", "O 0.54 -1.81 -0.01", "C 1.79 -2.50 -0.01", "O 1.84 0.44 0.01", "C 3.06 -0.30 0.01", "C 0.65 2.52 0.02", "C 1.86 1.83 0.02", "C 0.63 3.93 0.02", "C 2.97 -1.72 0.00", "C 4.27 0.37 0.01", "C 3.08 2.51 0.02", "C 4.31 1.80 0.02", "C -4.27 -0.37 -0.01", "C -3.08 -2.51 -0.02", "C -3.06 0.30 -0.01", "O -1.84 -0.44 -0.01", "C -2.98 1.72 0.00", "C -0.63 -3.93 -0.02", "C 0.60 -4.63 -0.01", "C -1.86 -1.83 -0.02", "C -0.65 -2.52 -0.02"]}, "run_times": ["relaxation with r²SCAN+rVV10 in our DFT code (2 atoms): 4 s on 8 vCPUs (AMD EPYC).", "starting structures, relaxed by the learned potential PET-MAD-S 1.6 (70 atoms): 58 s on 4 vCPUs (AMD EPYC).", "r²SCAN+rVV10 relaxations in our DFT code, with searches for lower electronic states, 8 runs (70 to 71 atoms): 95 to 289 s each on 16 vCPUs (AMD EPYC).", "a search for resting places and paths, by the learned potential PET-MAD-S 1.6 (71 atoms): 144 s on 8 vCPUs (AMD EPYC).", "single points in our DFT code, with searches for lower electronic states, by r²SCAN+rVV10, rev-vdW-DF2, RPBE, 3 runs (1 to 71 atoms): 74 to 491 s each on 16 vCPUs (AMD EPYC).", "HSE06+rVV10 single point in our DFT code, started from r²SCAN+rVV10's, with searches for lower electronic states, 3 runs (1 to 71 atoms): 17 to 37 s each on one H200.", "r²SCAN+rVV10 relaxation of the solid metal in our DFT code (1 atoms): 17 s on 8 vCPUs (AMD EPYC)."]}